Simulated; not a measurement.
{"formula": "Tl2TeBr6", "space_group": "P4/mnc", "property": "the gap in a hybrid made for molecules, with unscreened exchange at long range", "method": {"name": "a long-range corrected hybrid, starting from the crystal as relaxed in r²SCAN+rVV10", "program": "dft", "settings": {"hybrid": "LC-wPBE"}, "run_in": "LC-ωPBE", "as_run": ["The DFT code calculated the crystal as relaxed in r²SCAN+rVV10, with no atom moved, in LC-ωPBE, which has no exact exchange at short range and 100% at long range, on PBE."], "in_general": "CAM-B3LYP (Yanai et al., 2004) and LC-ωPBE (Vydrov and Scuseria, 2006) lack a crystal's screening. Spin–orbit coupling and zero-point motion are left out. Allowing for those, in our tests CAM-B3LYP's gaps were 1 to 3 eV too wide in semiconductors and main-group oxides, and LC-ωPBE's 4 to 5, reaching 5 and 7 with partly filled d shells. CAM-B3LYP was within about 1 eV in alkali halides and alkaline-earth fluorides. The DFT code gives the levels and the moments. Our own scripts find the band edges, taking levels between the k-mesh's points from a like hybrid of shorter range.", "caveats": ["Spin–orbit coupling, which is left out, may narrow this gap. In our tests on 202 insulators with thallium, pooled over methods from PBE and r²SCAN to hybrids and G₀W₀, it took 0.15 eV off the gap in the median, and up to 1.0."]}, "notes": ["The DFT code calculated the crystal as relaxed in r²SCAN+rVV10, with no atom moved, in LC-ωPBE, which has no exact exchange at short range and 100% at long range, on PBE."], "structure": {"cell": {"a": 7.28, "c": 10.987}, "sites": [["Tl", "4d", 0, 0.5, 0.25], ["Te", "2a", 0, 0, 0], ["Br", "4e", 0, 0, 0.2476], ["Br", "8h", 0.2052, 0.3097, 0]], "relaxed_in": "r²SCAN+rVV10", "starting_structure": "a measured one from the Crystallography Open Database"}, "values": {"band_gap_by_LC-ωPBE_in_eV": 6.72}, "notes_on_the_results": {"notes": ["Band gap (LC-ωPBE): 6.72 eV, indirect, from Γ to R. The least direct gap is 6.99 eV, at R. Spin–orbit coupling, which is left out, may narrow this gap. In our tests on 202 insulators with thallium, pooled over methods from PBE and r²SCAN to hybrids and G₀W₀, it took 0.15 eV off the gap in the median, and up to 1.0. r²SCAN+rVV10's own gap is 2.21 eV, from M to R, and its least direct gap is 2.41 eV."]}, "run_times": {"this_calculation": ["LC-ωPBE single point (18 atoms, 32 k-points): 44 s on 32 vCPUs (AMD EPYC).", "The DFT code, double-range-separated hybrid single point with band energies (18 atoms, 32 k-points, bands at 1 k-point): 77 s on 32 vCPUs (AMD EPYC).", "Together these used 65 vCPU-minutes."]}}